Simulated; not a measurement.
{"formula": "Hf2ZrNiRh2Al3", "space_group": "Amm2", "property": "plasma frequency and Fermi velocity", "method": {"name": "r²SCAN", "program": "The DFT code and BoltzTraP2 26.3.1", "known_error": "In our tests on 28 metals, its plasma frequencies missed the measured ones by 13% in the median and were mostly too high, most of all in the magnets Fe and FeSn, at 1.7 and 2.6 times the measured."}, "notes": ["BoltzTraP2 interpolated the bands from 600 irreducible k-points. The sums over the Fermi surface are at 300 K, without spin–orbit coupling. The plasma frequency is Drude's, unscreened. All electrons are taken to have one mean free path λ, which isn't calculated. Correlations that make electrons heavier are left out."], "structure": {"cell": {"a": 3.425, "b": 12.27, "c": 7.055}, "sites": [["Hf", "4d", 0, 0.2022, 0], ["Zr", "2a", 0, 0, 0.3927], ["Ni", "2a", 0, 0, 0.7995], ["Rh", "4e", 0.5, 0.1679, 0.2975], ["Al", "2b", 0.5, 0, 0.0438], ["Al", "4e", 0.5, 0.1234, 0.6757]], "relaxed_in": "r²SCAN", "starting_structure": "a calculated one from the Open Quantum Materials Database"}, "values": {"plasma_frequency_eV": 3.45, "rms_fermi_velocity_1e5_m_per_s": 3.8, "resistivity_times_mean_free_path_1e-16_ohm_m2": 18.0, "lowest_plasma_frequency_eV": 1.98, "highest_plasma_frequency_eV": 5.27, "resistivity_times_mean_free_path_along_best_axis_1e-16_ohm_m2": 8.1, "resistivity_times_mean_free_path_along_worst_axis_1e-16_ohm_m2": 47.2}, "ground_state": {"method": "r²SCAN", "program": "dft", "energy_above_hull_meV_per_atom": 1, "magnetic_order": "none"}, "notes_on_the_results": {"notes": ["The plasma frequency is 5.27 eV along a, 1.99 along c and 1.98 along b, with a root mean square of 3.45.", "The resistivity times λ is 8.10 × 10⁻¹⁶ Ω m² along a, 44.7 along c and 47.2 along b, with a harmonic mean of 18.0."]}, "run_times": {"this_property": ["r²SCAN single point with band energies (9 atoms, 288 k-points, bands at 100 k-points): 70 s on 4 vCPUs (Intel Xeon).", "r²SCAN single point with band energies, 4 runs (9 atoms, 288 k-points): from 33 s (bands at 240 k-points) to 59 s (bands at 600 k-points) on 16 vCPUs, summing to 2.8 min.", "BoltzTraP2, band interpolation and Boltzmann transport, 3 runs (9 atoms, 6 bands): from 3 s (240 irreducible k-points) to 5 s (600 irreducible k-points) on 4 vCPUs (Intel Xeon), summing to 12 s.", "Together these used 51 vCPU-minutes."]}}